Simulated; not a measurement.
{"formula": "C8H7BrO4", "space_group": "P2_1/c", "property": "effective masses", "method": {"name": "r²SCAN+rVV10 without spin–orbit coupling or phonons, as the bare bands' conductivity masses, averaged over each edge's carriers at 300 K", "program": "The DFT code and BoltzTraP2 26.3.1"}, "notes": ["A carrier's mass is the harmonic mean over directions.", "The distance to the next band is the least at one k-point, among the states within 0.1 eV of the edge.", "A density-of-states mass gives the effective density of states at 300 K, and can lie under the conductivity mass where a band isn't parabolic.", "The remaining notes are on the crystal's structure and ground state.", "In a crystal of molecules, the gap in r²SCAN+rVV10 was typically 35 to 45% narrower than by G₀W₀ in our tests."], "caution": "Some of these results are doubtful; see the notes after them.", "values": {"electron_mass_mₑ": 2.8, "electron_masses_by_direction_mₑ": {"along a": 1.7, "along b": 3.0, "normal to the ab plane": 8.0}, "electron_density_of_states_mass_mₑ": 2.6, "effective_density_of_conduction_states_at_300_K_per_cm3": 1.1e+20, "conduction_bottom_at": "Γ", "distance_to_the_next_conduction_band_eV": 0.0, "hole_mass_mₑ": 5.7, "hole_masses_by_direction_mₑ": {"at 22° from [10−1]": 3.5, "at 26° from [101]": 6.1, "along b": 14}, "hole_density_of_states_mass_mₑ": 4.7, "effective_density_of_valence_states_at_300_K_per_cm3": 2.5e+20, "valence_top_at": "Γ", "distance_to_the_next_valence_band_eV": 0.0}, "structure": {"cell": {"a": 3.829, "b": 21.918, "c": 10.025, "beta": 99.56}, "sites": [["C", "4e", 0.0439, 0.155, 0.1054], ["C", "4e", 0.0578, 0.0972, 0.1778], ["C", "4e", 0.1092, 0.5685, 0.9041], ["C", "4e", 0.12, 0.5457, 0.3639], ["C", "4e", 0.1198, 0.0119, 0.7902], ["C", "4e", 0.1542, 0.6666, 0.5314], ["C", "4e", 0.2544, 0.1935, 0.1883], ["C", "4e", 0.42, 0.1608, 0.3094], ["H", "4e", 0.0017, 0.6498, 0.6071], ["H", "4e", 0.1503, 0.0807, 0.5733], ["H", "4e", 0.1994, 0.7153, 0.548], ["H", "4e", 0.2066, 0.6048, 0.8456], ["H", "4e", 0.2888, 0.5467, 0.4622], ["H", "4e", 0.2918, 0.5601, 0.9972], ["H", "4e", 0.4052, 0.6422, 0.5494], ["O", "4e", 0.0914, 0.5121, 0.8299], ["O", "4e", 0.2799, 0.1021, 0.2996], ["O", "4e", 0.2993, 0.0556, 0.8355], ["O", "4e", 0.3578, 0.6756, 0.0974], ["Br", "4e", 0.3515, 0.2254, 0.6603]], "relaxed_in": "r²SCAN+rVV10", "starting_structure": "a measured one from the Crystallography Open Database"}, "ground_state": {"method": "r²SCAN+rVV10", "program": "dft", "energy_above_hull_meV_per_atom": 276, "magnetic_order": "none"}, "notes_on_the_results": {"notes": ["The remaining notes are on the crystal's structure and ground state.", "Its volume ends 5% smaller than in the measured structure from which it began. The calculation leaves out thermal and zero-point expansion."], "on_the_method": {"known_error": "We have no test on crystals of molecules or on bands as narrow as its holes', whose masses depend strongly on the functional, and whose real carriers often hop as small polarons."}}, "run_times": {"this_property": ["r²SCAN+rVV10 single point with band energies, 5 runs (80 atoms, 12 k-points): from 15 s (bands at 31 k-points) to 62 s (bands at 320 k-points) on 16 vCPUs (AMD EPYC), summing to 3.7 min.", "BoltzTraP2, band interpolation and Boltzmann transport (80 atoms, 8 bands, 339 irreducible k-points): 3 s on 4 vCPUs (AMD EPYC).", "Together these used 59 vCPU-minutes."]}}